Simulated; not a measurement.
{"formula": "Tl2InI3", "space_group": "Immm", "property": "orbital make-up of the electronic states", "method": {"name": "r²SCAN+rVV10, with Löwdin's projections of the states", "program": "our DFT code", "known_error": "In our tests on 61 crystals, our DFT code and VASP agreed within 0.05 eV on a centre and 1 point on a share nine times in ten, but another choice of orbitals often changes a share by 10 to 60% of itself, and typically moves a centre by 0.1 eV, or by 0.3 for an early metal's d and 0.7 for a metal's p."}, "notes": ["Our DFT code projects the states on free atoms' orbitals, made orthogonal by Löwdin's method, and our own script averages over energy, so counts and shares are approximate.", "A shell's centre is the mean energy of the middle 80% of its filled states, over all its element's atoms, and its marks are the means around their 10% and 90% points. Its count includes its share of the bonds, so a formally empty shell has one too.", "Energies are from the valence-band top, and states are counted down to −17 eV. A shell may have gaps between its marks, so its centre is a mean and needn't be a level. Weight in a distant band can pull a mark far out, and the centre too.", "The shares of the highest filled and the lowest empty state are means over any states that are degenerate with them. Those within 0.3 eV can differ, since a flatter band nearby can outweigh that state.", "The rest of the states lies in shells that aren't named, such as most elements' outer s, or in no orbital, as between the atoms.", "These states are calculated without spin–orbit coupling, which would split I 5p, In 5p and Tl 6p.", "The remaining notes are on the crystal's structure and ground state.", "Without spin–orbit coupling, the gap in r²SCAN+rVV10 of a halide of Tl or Pb is typically about 10% too narrow.", "With spin–orbit coupling a gap in r²SCAN+rVV10 is usually too narrow, so it needn't be nearer the real one than the gap without."], "values": {"filled_shells": {"Tl 6s": {"electrons_per_atom": 2.0, "centre_eV": -4.73, "lower_mark_eV": -5.7, "upper_mark_eV": -1.2}, "Tl 6p": {"electrons_per_atom": 0.9, "centre_eV": null, "lower_mark_eV": null, "upper_mark_eV": -1.5}, "In 5s": {"electrons_per_atom": 1.9, "centre_eV": -3.02, "lower_mark_eV": -4.8, "upper_mark_eV": -0.4}, "In 5p": {"electrons_per_atom": 1.0, "centre_eV": null, "lower_mark_eV": null, "upper_mark_eV": -1.6}, "I 5p": {"electrons_per_atom": 5.2, "centre_eV": -2.32, "lower_mark_eV": -4.3, "upper_mark_eV": -1.1}}, "shares_within_0.3_eV_of_the_valence_band_top_percent": {"I 5p": 52, "In 5s": 37, "Tl 6s": 5, "Tl 6p": 4, "In 5p": 1, "the rest": 1}, "shares_within_0.3_eV_of_the_conduction_band_bottom_percent": {"Tl 6p": 52, "In 5p": 28, "I 5p": 3, "the rest": 17}, "shares_of_the_highest_filled_state_percent": {"I 5p": 56, "In 5s": 33, "Tl 6s": 10, "Tl 6p": 1, "the rest": 1}, "shares_of_the_lowest_empty_state_percent": {"Tl 6p": 54, "In 5p": 28, "the rest": 18}}, "structure": {"cell": {"a": 4.903, "b": 6.931, "c": 14.696}, "sites": [["Tl", "4i", 0, 0, 0.3326], ["In", "2a", 0, 0, 0], ["I", "2d", 0.5, 0, 0.5], ["I", "4j", 0.5, 0, 0.1649]], "relaxed_in": "r²SCAN+rVV10", "starting_structure": "a calculated one from the Alexandria database"}, "ground_state": {"method": "r²SCAN+rVV10", "program": "our DFT code", "energy_above_hull_meV_per_atom": 35, "magnetic_order": "none"}, "notes_on_the_results": {"notes": ["Part of Tl 6p lies far down, among the s bands, which pull its lower mark down to −12.6 eV, and can pull its centre too, which comes out at −4.00 eV, so neither is given as a value.", "Part of In 5p lies far down, among the s bands, which pull its lower mark down to −12.6 eV, and can pull its centre too, which comes out at −3.86 eV, so neither is given as a value."]}, "run_times": {"this_property": ["Our DFT code, r²SCAN+rVV10 single point with density of states (6 atoms, 6×6×6 k-mesh, 12×12×12 k-mesh for the density of states): 15 s on 16 vCPUs (AMD EPYC)."]}}